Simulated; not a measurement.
{"formula": "Ag4Au4Ga", "space_group": "I4/mmm", "property": "orbital make-up of the electronic states", "method": {"name": "r²SCAN, with Löwdin's projections of the states", "program": "our DFT code", "known_error": "In our tests on 61 crystals, our DFT code and VASP agreed within 0.05 eV on a centre and 1 point on a share nine times in ten, but another choice of orbitals often changes a share by 10 to 60% of itself, and typically moves a centre by 0.1 eV, or by 0.3 for an early metal's d and 0.7 for a metal's p."}, "notes": ["Our DFT code projects the states on free atoms' orbitals, made orthogonal by Löwdin's method, and our own script averages over energy, so counts and shares are approximate.", "A shell's centre is the mean energy of the middle 80% of its filled states, over all its element's atoms, and its marks are the means around their 10% and 90% points. Its count includes its share of the bonds, so a formally empty shell has one too.", "Energies are from the Fermi level, and states are counted down to −12 eV, or −17 for Ga 4s and Ga 4p. A shell may have gaps between its marks, so its centre is a mean and needn't be a level. Weight in a distant band can pull a mark far out, and the centre too.", "Densities of states are of both spins, and are converged to about 5%, except beside narrow peaks and in dips. Those at the Fermi level are averaged over about 0.1 eV, so beside a steep edge they take in its tail.", "These states are calculated without spin–orbit coupling, which would split Au 5d."], "caution": "Some of these results are doubtful; see the notes after them.", "values": {"filled_shells": {"Ag 4d": {"electrons_per_atom": 9.8, "centre_eV": -4.88, "lower_mark_eV": -6.4, "upper_mark_eV": -3.2}, "Au 5d": {"electrons_per_atom": 9.8, "centre_eV": -4.44, "lower_mark_eV": -6.3, "upper_mark_eV": -2.8}, "Ga 4s": {"electrons_per_atom": 1.5, "centre_eV": -6.54, "lower_mark_eV": -9.0, "upper_mark_eV": -1.2}, "Ga 4p": {"electrons_per_atom": 2.6, "centre_eV": -3.77, "lower_mark_eV": -6.9, "upper_mark_eV": -0.5}}, "states_at_the_fermi_level_per_eV_per_atom": 0.25, "mean_states_per_eV_per_atom_in_ranges_from_the_fermi_level": {"−1.5 to 0 eV": 0.27, "−0.3 to 0 eV": 0.27, "0 to 0.3 eV": 0.27, "0 to 1.5 eV": 0.27}, "shares_at_the_fermi_level_percent": {"Ga 4p": 22, "Au 5d": 13, "Ag 4d": 9, "Ga 4s": 5, "the rest": 51}, "states_at_the_fermi_level_per_eV_per_atom_of_its_element": {"Ag 4d": 0.049, "Au 5d": 0.075, "Ga 4s": 0.12, "Ga 4p": 0.49}}, "structure": {"cell": {"a": 8.594, "c": 4.192}, "sites": [["Ag", "8h", 0.3352, 0.3352, 0], ["Au", "8i", 0.3275, 0, 0], ["Ga", "2a", 0, 0, 0]], "relaxed_in": "r²SCAN", "starting_structure": "a calculated one from the Alexandria database"}, "ground_state": {"method": "r²SCAN", "program": "our DFT code", "energy_above_hull_meV_per_atom": 48, "magnetic_order": "none"}, "notes_on_the_results": {"notes": ["Within 1.5 eV of the Fermi level the density of states, per eV and atom and averaged over about 0.1 eV, is highest (0.30) at −1.35 eV. Within 1.5 eV of the Fermi level it is lowest (0.25) at the upper end of that range.", "The rest of the states lies in shells that aren't named, such as most elements' outer s, or in no orbital, as between the atoms. At the Fermi level it is so large that the named shells are a poor description. Most metals' empty p shells aren't projected on, so their neighbours' counts and shares take in part of that weight."]}, "run_times": {"this_property": ["Our DFT code, r²SCAN single point with density of states (9 atoms, 10×10×10 k-mesh, 17×17×17 k-mesh for the density of states): 30 s on 16 vCPUs (AMD EPYC)."]}}